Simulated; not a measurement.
{"formula": "FrOsF6", "space_group": "R-3m", "property": "electric field gradients and quadrupole couplings", "method": {"name": "r²SCAN", "program": "dft", "known_error": "These runs use the DFT code's usual PAW data, as the ground state did."}, "notes": ["The gradients are for atoms at rest. Vzz is the tensor's principal value of largest size. A coupling is the size of eQVzz/h, for the isotope's tabulated quadrupole moment Q (Stone, IAEA, INDC(NDS)-0833, 2021).", "Spin–orbit coupling is left out, which can move the gradients at and beside Os. In our tests it moved some heavy elements' by next to nothing, and Bi's in Bi₂Se₃ by over half.", "We haven't compared a gradient at Fr and Os with measurement, so the known error doesn't cover it.", "The gradients are those of the magnetic state, whose order, uneven filling of the orbitals or slight distortion can give a site a gradient or an asymmetry that the structure's symmetry forbids. Where it makes a site's atoms differ, the largest is given. An NQR line leaves out the hyperfine field of that order, which would split it.", "The gradient at Os depends on how its open d shell is filled, which spin–orbit coupling, left out here, can change. In our tests on four salts of Fe with nearly degenerate d orbitals, the splittings were mostly 1.6 to 3 times too large.", "The remaining notes are on the crystal's structure and ground state.", "Nearly all the compounds of Fr from which the hull is built are copies of like elements' compounds, so a missing competing phase is likelier than usual.", "With spin–orbit coupling a gap in r²SCAN is usually too narrow, so it needn't be nearer the real one than the gap without.", "The magnetic orders were compared without spin–orbit coupling, which is strong on Os, and can change which is lowest.", "r²SCAN can choose the wrong magnetic order, or give one to a crystal that really has none."], "caution": "The crystal's structure or ground state is in some doubt; see the notes after the results.", "values": {"sites": {"Fr": {"Vzz_1e21_V_per_m2": 8.0, "asymmetry": 0.0}, "Os": {"Vzz_1e21_V_per_m2": -1.89, "asymmetry": 0.0, "Vzz_axis": "along c", "isotope": "189Os", "quadrupole_coupling_size_MHz": 39.3, "highest_NQR_line_MHz": 19.7}, "F": {"Vzz_1e21_V_per_m2": 13.7, "asymmetry": 0.06}}}, "structure": {"cell": {"a": 8.15, "c": 8.196}, "sites": [["Fr", "3a", 0, 0, 0], ["Os", "3b", 0, 0, 0.5], ["F", "18h", 0.1083, 0.8917, 0.6355]], "relaxed_in": "r²SCAN", "starting_structure": "a guess, made by putting other elements into another crystal's structure, with its cell estimated from like compounds, by learned potentials and a fit to DFT's volumes"}, "ground_state": {"method": "r²SCAN", "program": "dft", "energy_above_hull_meV_per_atom": 0, "magnetic_order": "antiferromagnetic"}, "notes_on_the_results": {"notes": ["By Löwdin's projections in the DFT code, Os's d orbitals hold 5.35 electrons, and dxy + dx²−y² − (dxz + dyz)/2 − dz² is +0.01, with z along the axis of Vzz. These counts move charge from anions to cations, so they compare only between sites with like neighbours, and to about 0.03 electron. A positive imbalance makes Vzz more positive, but uneven p orbitals, which aren't counted, often outweigh it.", "The remaining notes are on the crystal's structure and ground state.", "Without a U, the gap in r²SCAN of a compound with moments on an open d shell can be several times too narrow."]}, "run_times": {"this_property": ["r²SCAN single point with electric field gradients (16 atoms, 5×5×5 k-mesh, spin-polarised): 62 s on 4 vCPUs (Intel Xeon).", "r²SCAN single point (16 atoms, 5×5×5 k-mesh, spin-polarised): 22 s on 16 vCPUs (Intel Xeon).", "Together these used 10 vCPU-minutes."]}}